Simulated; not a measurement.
{"fragment": "SiH4", "formula": "SiH4", "covered_by": "Cl*, 10 in the cell, or 6.3 a nm²", "face": "PtSi(011)", "about": "Part of a network of reactions for the thermal atomic layer deposition of PtSi on itself. The slab was cut from the crystal at rev-vdW-DF2's lattice (a = 5.657, b = 3.626, c = 5.967 Å), and is 8.2 Å thick, with its lowest 50% of atoms held and Si outermost. In rev-vdW-DF2 it had the lowest surface energy of 37 endings of 9 low-index faces that aren't polar, each in its smallest cell, at chemical potentials midway between those of the film's equilibria with its two neighbouring solids. In rev-vdW-DF2's tests of this slab with Cl, CO and an adatom, a finer k-mesh than the energies' moved an energy of adsorption by up to 0.02 eV (1.4%), and more held layers by 0.11 eV (9.7%), where the percentages are of those energies' mean size.", "method": "Plane-wave PAW DFT in our DFT code. rev-vdW-DF2 made the structures and vibrations, from starts that learned potentials proposed, and r²SCAN+rVV10, optB88-vdW and RPBE are single points on those structures. optB88-vdW is close kin to rev-vdW-DF2, so their agreement shows little. RPBE has no dispersion, so it binds large fragments too weakly, to the slab and to each other. A star marks what is adsorbed. Energies are electronic, with no zero-point energy unless they say so. PET-MAD ran with D3 dispersion. The slab is Pt48Si48, with its lowest 48 atoms held, in a cell of 1.58 nm² by 27.5 Å, with a dipole correction. Its k-mesh is 2×2 shifted for structures and 2×2 shifted for energies, which are extrapolated from a Gaussian smearing of 0.2 eV. Each energy had a search for lower electronic states. rev-vdW-DF2's also tested for a magnet, and the other methods have spin only where it found one. In a bond or a structure the slab's atoms are marked (s) and the layer's (l), and z is from the slab's highest atom under the layer alone. Atoms count as bonded within 1.22 times the sum of their covalent radii plus 0.1 Å, and hollows of different stacking aren't told apart. Wavenumbers are with the slab held still, so by the reduced mass the stretch of a bond to one of its atoms is too low, by up to about half where that atom is much the lighter. The layer is held still too, so the stretch of a heavy atom's bond to one of its light atoms can be several times too low. The layer's copies are spectators, and whatever the equation names is added to them. Every structure has that same count, which stay whole on the slab but are arranged anew, and its energy is taken against the layer alone, as its own search arranged it, which needn't be the lowest way. What is added can squeeze the spectators into the rest of a small cell, which can cost more than on a wide face at this coverage. Only a metal atom that is added, bare or in a complex, may bond to spectators, and not if one of its ligands is their like. Any other bond to one counts as another species, and so as another step. Whether such a layer would form, or last at a process's temperature, isn't tested here.", "the_layer_alone_in_rev-vdW-DF2": {"copies_by_their_bonds": {"Cl to 1 Si": 8, "Cl to 1 Pt and 1 Si": 2}}, "known_errors": ["Against 9 binding energies of H, O and small molecules on Ru, Rh and Ir, derived from measurements, the mean absolute error was 0.33 eV (29% of the mean size) in rev-vdW-DF2, 0.49 (43%) in r²SCAN+rVV10, 0.33 (29%) in optB88-vdW and 0.29 (25%) in RPBE. In rev-vdW-DF2, all of them were too strong. RPBE's error is mostly that of NH₃ and two alkanes, which it binds too weakly or not at all. In rev-vdW-DF2, 7 differences between them of over 0.2 eV (0.61 on average) were 25% off, and 100% had the right sign. So rev-vdW-DF2 missed our pass mark (0.2 eV and 25%, with differences under 50% off and 85% right in sign). Trends between faces are barely tested. No measured case had a halogen, a precursor or a large ligand, or was on Mo or a compound.", "That check is of clean faces. Among spectators only two values were checked, water's binding among O on Ru and CO's barrier to burning among O on Rh (with 0.44 of a layer, against the measured 0.5), and the mean absolute error was 0.18 eV (20% of the mean size) in rev-vdW-DF2, 0.33 (37%) in r²SCAN+rVV10, 0.18 (21%) in optB88-vdW and 0.27 (30%) in RPBE. These are too few for a pass.", "A lower arrangement may exist. A fragment that is no step's reactant has seldom had such a start.", "Of 161 random states and tops on covered faces, a search twice as long from another seed found one lower by over 0.1 eV for 29 (18%), by 1.12 eV at most, and only a higher one for 25. It found one for 1 of the 2 that had none.", "In 14 random cases with no spin in the narrower cells, VASP's r²SCAN+rVV10 gave the saddles' heights over their two ends within 0.008 eV of this program's on average (1.0% of their mean size), and 0.04 eV at worst."], "search": "The learned potential PET-MAD relaxed 112 starts, and then 96 changes to the lowest. The starts brought the free molecule down onto the layer or into a hole in it, or took its poses from the clean face, so a lower form may lie behind a barrier. Another learned potential relaxed the lowest again. DFT relaxed 5 of the proposed structures.", "reaction": "SiH4(g) → SiH4*", "its_energy_eV": {"covered": {"rev-vdW-DF2": -0.18, "r²SCAN+rVV10": -0.19, "optB88-vdW": -0.26, "RPBE": 0.22, "range": "0.48 eV, 226% of their mean size (0.08 eV without RPBE)", "signs": "differ, but only by RPBE's"}, "clean": {"rev-vdW-DF2": -0.22, "r²SCAN+rVV10": -0.24, "optB88-vdW": -0.28, "RPBE": 0.13}}, "rise_from_the_clean_face_eV": {"rev-vdW-DF2": 0.04, "r²SCAN+rVV10": 0.05, "optB88-vdW": 0.02, "RPBE": 0.1, "range": "0.08 eV, of values near zero (0.03 eV without RPBE)", "signs": "too near zero to tell"}, "in_rev-vdW-DF2": {"bonded": "it lies clear of the slab", "bonded_on_the_clean_face": "no bond to the slab", "bonds_to_the_slab_Å": "none, and the nearest contact is 3.46 Å", "own_bonds_Å": {"Si1–H2": 1.49, "Si1–H3": 1.49, "Si1–H4": 1.49, "Si1–H5": 1.49}, "bader_charge_e": -0.0, "bader_charges_e": {"Si1": 2.62, "H2": -0.66, "H3": -0.66, "H4": -0.66, "H5": -0.66}, "work_function_eV": {"the_layer_alone": 5.53, "with_it": 5.54}, "wavenumbers_cm-1": "33 53 67 92 158 264 880 883 887 944 948 2165 2174 2175 2179", "to_the_nearest_spectators_Å": ["Si1–Cl(l) 3.49", "Si1–Cl(l) 3.71", "Si1–Cl(l) 3.80"], "structure_Å": "Si1 0.00 0.00 3.46; H2 1.13 0.78 4.04; H3 -1.28 0.43 4.10; H4 0.22 -1.45 3.72; H5 -0.07 0.23 1.99; Cl(l) 2.81 -0.99 1.66; Cl(l) -2.76 -1.68 1.63; Cl(l) -2.47 2.19 1.57"}, "run_times": ["a search for a fragment's layers with the learned potential PET-MAD (120 atoms): 2,849 s on 16 vCPUs (AMD EPYC).", "anneals by molecular dynamics, and relaxations with a learned potential, and not DFT (106 atoms): 111 s on one shared H100.", "relaxations with a learned potential, and not DFT, 2 runs (106 to 111 atoms): 1 s each on one shared H100.", "rev-vdW-DF2 relaxation of a slab in our DFT code, 9 runs (106 to 111 atoms): 118 to 714 s each on 16 vCPUs (AMD EPYC, Intel Xeon).", "rev-vdW-DF2 single point on a slab in our DFT code, with a search for lower electronic states, 4 runs (106 to 111 atoms): 56 to 1,272 s each on 16 vCPUs (AMD EPYC, Intel Xeon).", "a search for a fragment's poses with the learned potential PET-MAD (101 atoms): 230 s on 16 vCPUs (Intel Xeon).", "a search for a fragment's poses among spectators with the learned potential PET-MAD (111 atoms): 621 s on 16 vCPUs (Intel Xeon).", "r²SCAN+rVV10 single point on a slab in our DFT code, with a search for lower electronic states, 2 runs (106 to 111 atoms): 271 to 652 s each on 16 vCPUs (AMD EPYC, Intel Xeon).", "optB88-vdW single point on a slab in our DFT code, with a search for lower electronic states, 2 runs (106 to 111 atoms): 74 to 141 s each on 16 vCPUs (AMD EPYC, Intel Xeon).", "RPBE single point on a slab in our DFT code, with a search for lower electronic states, 2 runs (106 to 111 atoms): 40 to 55 s each on 16 vCPUs (AMD EPYC, Intel Xeon).", "rev-vdW-DF2 force constants of an adsorbate by finite differences in our DFT code (111 atoms): 1,555 s on 16 vCPUs (Intel Xeon)."]}